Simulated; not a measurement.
{"formula": "AlMoO(PO4)2", "space_group": "P4/ncc", "property": "lattice thermal conductivity", "of": {"temperature_K": 600}, "method": {"name": "the phonons' Boltzmann equation with three-phonon, four-phonon and isotope scattering but none by spins, and wave-like tunnelling between branches, on forces from r²SCAN+U", "program": "The DFT code, phono3py 4.13 and FourPhonon 1.3, with our own scripts for the force constants", "known_error": "In our tests near 300 K, some in PBEsol, crystals that were too anharmonic for this method or had imaginary modes came out at 0.3 to 4 times the measured value."}, "notes": ["The forces are those of the antiferromagnetic state that was calculated, at 0 K. Heat that the spins carry is left out, and so is their scattering of phonons. That scattering would lower the lattice's part, above all where the spins are disordered. In our test at 300 K, MnF₂, MnO and MnTe, and NiO and Fe₂O₃ with a U, came out at 0.7 to 1.4 times their measured conductivities, but Cr₂O₃ at 3.4 times.", "An element's sites are numbered in the order in which the structure lists them.", "Wavevectors q are in the reciprocal axes of the conventional cell.", "The remaining notes are on the crystal's structure and ground state.", "The gap in r²SCAN+U may be too narrow, but a U on Mo or W can also open a gap in a crystal that is really a metal.", "r²SCAN+U can choose the wrong magnetic order, or give one to a crystal that really has none.", "A U can give moments to a compound with one d electron that really has none, as it does the metal SrVO₃, and VO₂, whose ions really pair."], "caution": "Some of these results are doubtful; see the notes after them.", "structure": {"origin_choice": 2, "cell": {"a": 8.812, "c": 8.718}, "sites": [["Al", "4b", 0.75, 0.25, 0], ["Mo", "4c", 0.25, 0.25, 0.1708], ["P", "8f", 0.0651, 0.9349, 0.25], ["O", "4c", 0.25, 0.25, 0.4793], ["O", "16g", 0.085, 0.1067, 0.2265], ["O", "16g", 0.1178, 0.6512, 0.6084]], "relaxed_in": "r²SCAN+U (U = 2.7 eV on Mo)", "starting_structure": "a measured one from the Crystallography Open Database"}, "values": {"conductivity_W_per_m_K": null}, "ground_state": {"method": "r²SCAN+U", "program": "dft", "energy_above_hull_meV_per_atom": 0, "magnetic_order": "antiferromagnetic"}, "notes_on_the_results": {"notes": ["The conductivity isn't settled, since the calculation gives its phonons a mean width of 11.5% of their frequencies, which is too wide for the method, whose limit is 8%. That width may be the method's error, since the crystal has stiff bonds, with phonons up to 1266 cm⁻¹, and where such bonds swing, as in a molecular ion, this method can overstate four-phonon scattering. Without four-phonon scattering, whose calculated rates are unsure once they are so high, the mean width would be 3.6%. The fitted force constants give no imaginary phonon.", "The solution itself came to 1.36 W/(m K), as a mean over directions. That and the figures below may be far off, and count as no values. In our tests, crystals that were too anharmonic mostly came out at 0.4 to 0.9 times their measured conductivities, but CuI at 4 times. The force constants were fitted to the forces in 28 randomly displaced supercells, with Born charges found by perturbation theory with PBEsol+U, on the crystal as relaxed in that, with a U of 4.38 eV on Mo.", "By direction, the solution came to 1.33 W/(m K) in the plane of a and b, and 1.43 along c.", "The heat capacity is 2.70 MJ/(m³ K). In displacements as large as classical thermal motion's, the cubic forces are 18% of the harmonic ones. The strongest bonds set that figure, which says little of a loosely held atom. Over all the modes, most of which carry little heat, the phonons' widths are on average 11.5% of their frequencies, and would be 3.6% without four-phonon scattering. Four-phonon collisions make 40% of the scattering of those that carry the heat.", "Half of the heat is carried by phonons below 86 cm⁻¹, and nine tenths below 539, in a spectrum that reaches 1266 and whose widest gap runs from 738 to 974. Half is carried by free paths of over 1.4 nm, in modes that hold 1.6% of the heat capacity. Half is carried by phonons that are faster than 2.4 km/s, and half by those that live longer than 0.80 ps. These medians follow whichever modes still carry the heat, so more scattering can raise them.", "By frequency, in steps of 100 cm⁻¹ from zero, the shares of the heat are 55, 17, 5, 4, 7, 5 and 3%, with 4% above 700. By branch, counted from the lowest at each wavevector, the first 6 carry 17, 11, 14, 0, 0 and 0%, and the other 150 together 57%.", "These are the 8 modes with the largest shares of the heat on this mesh of 125 wavevectors, each with its number of equivalent wavevectors, its frequency, speed and lifetime, and their joint share: branch 3 at q = (1/5, 0, 0), ×4, 38 cm⁻¹, 4.6 km/s, 7.3 ps, 10.8%; branch 1 at q = (1/5, 0, 1/5), ×8, 34 cm⁻¹, 2.9 km/s, 5.1 ps, 5.4%; branch 1 at q = (1/5, 0, 0), ×4, 18 cm⁻¹, 2.4 km/s, 7.4 ps, 3.0%; branch 1 at q = (0, 0, 1/5), ×2, 17 cm⁻¹, 2.6 km/s, 11 ps, 2.8%; branch 2 at q = (0, 0, 1/5), ×2, 17 cm⁻¹, 2.6 km/s, 11 ps, 2.8%; branch 3 at q = (0, 0, 1/5), ×2, 32 cm⁻¹, 3.9 km/s, 4.7 ps, 2.5%; branch 2 at q = (1/5, 1/5, 0), ×4, 40 cm⁻¹, 3.6 km/s, 3.3 ps, 2.5%; branch 2 at q = (1/5, 1/5, 1/5), ×8, 43 cm⁻¹, 3.0 km/s, 2.4 ps, 2.4%. The modes nearest Γ also stand for the longer waves that the mesh misses, so their shares, and those of the lowest frequencies, depend on the mesh. The four-phonon rates are sampled at random, so the lifetime and share of a mode that is scattered mostly that way can be far off.", "It would be 52% higher without four-phonon scattering, the same with one isotope of each element, and the same by relaxation times. Tunnelling between modes gives 62% of it, or 0.85 W/(m K), which is left out of the shares of the heat above. Our own correction for the longest sound waves, which phono3py's mesh samples poorly, gives 5% of the conductivity. In grains of 100 nm, whose walls scatter every phonon, it is 1.32 W/(m K), or 97% as much. That includes 0.85 W/(m K) of tunnelling, which was calculated again with the walls' scattering added to the modes' widths. Of the heat in those grains, tunnelling aside, half is carried below 97 cm⁻¹ and nine tenths below 545, and the lowest three branches carry 37%. With tunnelling, the conductivity within such a grain is 1.29 W/(m K) along a, 1.29 along b and 1.38 along c. Tunnelling isn't calculated again for the mean values without four-phonon scattering and with one isotope of each element, but is held at 0.85 W/(m K).", "By the fitted force constants, the lowest optical mode at Γ is 45 cm⁻¹, with 68% of its kinetic energy on O (33% on O3 and 29% on O2) and 31% on Mo; and the lowest mode of the waves that double the cell, at X, is 42 cm⁻¹, moving the atoms mostly along c, with 55% of its kinetic energy on O (32% on O3 and 18% on O2), 25% on Mo and 14% on P. A mode can be low because its atoms are heavy, so these shares needn't show which atom is held most loosely.", "At 600 K its phonons are strongly damped. Heat then also shifts their frequencies, which is left out, and can change the value by a third or more. The widths and the four-phonon share may be too high, and the conductivity too low, since the crystal has stiff bonds, with phonons up to 1266 cm⁻¹, and where such bonds swing, as in a molecular ion, this method can overstate four-phonon scattering.", "A separate calculation of its harmonic spectrum, by frozen waves, found no imaginary mode at its own wavevectors."]}, "run_times": {"this_property": ["Drawing of randomly displaced supercells: 3 s on 4 vCPUs (AMD EPYC).", "r²SCAN+U single point, 32 runs (spin-polarised): from 34 s (208 atoms, 1 k-point) to 3.0 min (260 atoms, 4 k-points) on 16 vCPUs (AMD EPYC), summing to 35 min.", "PBEsol+U single point, 3 runs (52 atoms, spin-polarised): from 21 s (3×3×3 k-mesh) to 44 s (54 k-points) on 16 vCPUs (AMD EPYC), summing to 93 s.", "PBEsol+U search for the lowest filling of the orbitals (52 atoms, 4 k-points, spin-polarised, light settings): 44 s on 4 vCPUs (AMD EPYC).", "PBEsol+U relaxation (52 atoms, 3×3×3 k-mesh, spin-polarised, 6 steps): 57 s on 16 vCPUs (AMD EPYC).", "PBEsol+U single point with band energies, 2 runs (52 atoms, 54 k-points, spin-polarised): 1.9 min (bands at 37 k-points) and 2.1 min (bands at 54 k-points) on 16 vCPUs (AMD EPYC).", "PBEsol+U DFPT permittivity and Born charges with their ground state (52 atoms, 3×3×3 k-mesh, 4×4×4 k-mesh for the field's response in a reduced basis, spin-polarised): 7.9 min on 16 vCPUs (AMD EPYC).", "phono3py and FourPhonon, phonon Boltzmann transport with three-phonon scattering and randomly sampled four-phonon processes, after a fit of force constants to given forces (52 atoms, 125 three-phonon q-points): 7.2 min on 16 vCPUs (AMD EPYC).", "Together these used 15 vCPU-hours."]}}